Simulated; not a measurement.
{"formula": "Sr6IrPt", "space_group": "Amm2", "property": "Bader charges", "method": {"name": "r²SCAN+rVV10, with Bader's analysis of the density", "program": "our DFT code", "known_error": "In our tests on over 100 crystals, our DFT code's and VASP's mean charges of an element differed by 0.01 e in the median, and by about 0.3 e at most, in perchlorates, where our DFT code's match a calculation with all the electrons."}, "notes": ["Sites are numbered by element in the order of the structure's list, and are given only where an element's atoms differ by 0.05 e or more.", "A Bader charge is not an oxidation state: in a salt it's usually smaller, and in an alloy it also counts how the atoms share the space.", "Our own script averages the atoms' charges, and gives any maximum of the density on a bond between two like atoms of a non-metal or metalloid to those atoms.", "Electrons between the atoms, as in an electride, count as an atom's unless the density has a maximum there.", "The values leave out spin–orbit coupling."], "structure": {"cell": {"a": 9.85, "b": 4.283, "c": 13.872}, "sites": [["Sr", "2a", 0, 0, 0], ["Sr", "2b", 0.5, 0, 0.1717], ["Sr", "4c", 0.1753, 0, 0.7416], ["Sr", "4c", 0.3154, 0, 0.4346], ["Ir", "2a", 0, 0, 0.3484], ["Pt", "2b", 0.5, 0, 0.828]], "relaxed_in": "r²SCAN+rVV10", "starting_structure": "a calculated one from the Open Quantum Materials Database"}, "values": {"mean_charges_e": {"Sr": 0.88, "Ir": -2.77, "Pt": -2.51}, "charges_of_unlike_sites_e": {"Sr1": 0.9, "Sr2": 0.84, "Sr3": 0.96, "Sr4": 0.81}, "mean_basin_volumes_Å3": {"Sr": 31.6, "Ir": 52.4, "Pt": 50.9}}, "ground_state": {"method": "r²SCAN+rVV10", "program": "our DFT code", "energy_above_hull_meV_per_atom": 29, "magnetic_order": "none"}, "run_times": {"this_property": ["Our DFT code, r²SCAN+rVV10 single point with Bader charges (8 atoms, 324 k-points): 22 s on 16 vCPUs (AMD EPYC)."]}}